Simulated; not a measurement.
{"formula": "C3H16Cd2N2O14S3", "space_group": "P-1", "property": "Bader charges", "method": {"name": "r²SCAN+rVV10, with Bader's analysis of the density", "program": "our DFT code", "known_error": "In our tests on over 100 crystals, our DFT code's and VASP's mean charges of an element differed by 0.01 e in the median, and by about 0.3 e at most, in perchlorates, where our DFT code's match a calculation with all the electrons."}, "notes": ["Sites are numbered by element in the order of the structure's list, and are given only where an element's atoms differ by 0.05 e or more.", "A Bader charge is not an oxidation state: in a salt it's usually smaller, and in an alloy it also counts how the atoms share the space.", "Our own script averages the atoms' charges, and gives any maximum of the density on a bond between two like atoms of a non-metal or metalloid to those atoms.", "The remaining notes are on the crystal's structure and ground state.", "The gap in r²SCAN+rVV10 is typically 20 to 30% too narrow, by our tests."], "structure": {"cell": {"a": 8.183, "b": 8.587, "c": 11.136, "alpha": 83.98, "beta": 73.14, "gamma": 75.34}, "sites": [["N", "2i", 0.1391, 0.3105, 0.217], ["N", "2i", 0.3226, 0.2518, 0.8043], ["H", "2i", 0.022, 0.3659, 0.1973], ["H", "2i", 0.0506, 0.8663, 0.1083], ["H", "2i", 0.0941, -0.0048, 0.8063], ["H", "2i", 0.1636, 0.3843, 0.2729], ["H", "2i", 0.1097, 0.1936, 0.0158], ["H", "2i", 0.1233, 0.2065, 0.2702], ["H", "2i", 0.2142, 0.2324, 0.7842], ["H", "2i", 0.283, 0.3891, 0.0448], ["H", "2i", 0.2894, 0.6913, 0.126], ["H", "2i", 0.2494, 0.0389, 0.0799], ["H", "2i", 0.2871, 0.3678, 0.8357], ["H", "2i", 0.3851, 0.5733, 0.2153], ["H", "2i", 0.4038, 0.23, 0.1214], ["H", "2i", 0.4217, 0.2447, 0.7214], ["H", "2i", 0.3791, 0.011, 0.8623], ["H", "2i", 0.5052, 0.1289, 0.8999], ["Cd", "2i", 0.0499, 0.786, 0.3676], ["Cd", "2i", 0.4518, 0.7238, 0.6062], ["C", "2i", 0.28, 0.2752, 0.0978], ["C", "2i", 0.2428, 0.1535, 0.0264], ["C", "2i", 0.3734, 0.1259, 0.8979], ["S", "2i", 0.1999, 0.5027, 0.5578], ["S", "2i", 0.2578, 0.6863, 0.8745], ["S", "2i", 0.3053, 1.0021, 0.4182], ["O", "2i", 0.0384, 0.1119, 0.8112], ["O", "2i", 0.084, 0.4111, 0.6485], ["O", "2i", 0.1003, 0.671, 0.5457], ["O", "2i", 0.1477, 0.5685, 0.9039], ["O", "2i", 0.1628, 1.0056, 0.3588], ["O", "2i", 0.2048, 0.8062, 0.776], ["O", "2i", 0.2319, 0.0627, 0.5464], ["O", "2i", 0.2375, 0.7746, 0.9874], ["O", "2i", 0.2984, 0.6742, 0.2125], ["O", "2i", 0.2674, 0.4283, 0.4331], ["O", "2i", 0.3492, 0.5015, 0.6082], ["O", "2i", 0.4224, 0.0995, 0.3368], ["O", "2i", 0.4072, 0.8317, 0.4244], ["O", "2i", 0.4451, 0.6063, 0.8205]], "relaxed_in": "r²SCAN+rVV10", "starting_structure": "a measured one from the Crystallography Open Database"}, "values": {"mean_charges_e": {"N": -1.13, "H": 0.37, "Cd": 1.47, "C": 0.2, "S": 4.06, "O": -1.39}, "charges_of_unlike_sites_e": {"H1": 0.5, "H2": 0.63, "H3": 0.65, "H4": 0.49, "H5": 0.04, "H6": 0.51, "H7": 0.5, "H8": 0.06, "H9": 0.63, "H10": 0.03, "H11": 0.5, "H12": 0.64, "H13": 0.09, "H14": 0.52, "H15": 0.09, "H16": 0.05, "C1": 0.3, "C2": 0.02, "C3": 0.3, "O1": -1.26, "O2": -1.42, "O3": -1.4, "O4": -1.42, "O5": -1.4, "O6": -1.4, "O7": -1.41, "O8": -1.43, "O9": -1.26, "O10": -1.4, "O11": -1.4, "O12": -1.4, "O13": -1.39, "O14": -1.43}, "mean_basin_volumes_Å3": {"N": 12.0, "H": 3.5, "Cd": 14.2, "C": 7.9, "S": 3.5, "O": 15.6}}, "ground_state": {"method": "r²SCAN+rVV10", "program": "our DFT code", "energy_above_hull_meV_per_atom": 69, "magnetic_order": "none"}, "run_times": {"this_property": ["Our DFT code, r²SCAN+rVV10 single point with Bader charges (80 atoms, 60 k-points): 71 s on 16 vCPUs (AMD EPYC)."]}}